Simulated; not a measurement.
{"formula": "C6H5BrN2", "space_group": "P2_1/c", "property": "band gap", "method": {"name": "HSE06, without phonons or spin–orbit coupling, but for the values that name the coupling", "program": "dft", "known_error": ""}, "structure": {"cell": {"a": 7.198, "b": 12.221, "c": 8.537, "beta": 118.67}, "sites": [["C", "4e", 0.0705, 0.1424, 0.4593], ["C", "4e", 0.0986, 0.6824, 0.2043], ["C", "4e", 0.1425, 0.7052, 0.7258], ["C", "4e", 0.2215, 0.6091, 0.3399], ["C", "4e", 0.3089, 0.67, 0.8842], ["C", "4e", 0.3878, 0.6496, 0.4946], ["H", "4e", 0.0477, 0.6473, 0.6213], ["H", "4e", 0.1889, 0.5223, 0.3271], ["H", "4e", 0.3538, 0.5847, 0.9124], ["H", "4e", 0.4888, 0.5987, 0.6072], ["H", "4e", 0.4548, 0.209, 0.3691], ["N", "4e", 0.2025, 0.1103, 0.5943], ["N", "4e", 0.4245, 0.7426, 0.0119], ["Br", "4e", 0.2832, 0.0864, 0.1736]], "relaxed_in": "r²SCAN+rVV10", "starting_structure": "a measured one from the Crystallography Open Database"}, "values": {"band_gap_eV": 2.67, "gap_type": "direct", "valence_top_at": "Γ", "conduction_bottom_at": "Γ", "least_direct_gap_eV": 2.67, "band_gap_with_spin_orbit_eV": 2.6}, "ground_state": {"method": "r²SCAN+rVV10", "program": "dft", "energy_above_hull_meV_per_atom": 300, "band_gap_eV": 1.91, "magnetic_order": "none"}, "notes_on_the_results": {"notes": ["The gap with spin–orbit coupling is HSE06's, less the 0.07 eV that the coupling takes from the gap in r²SCAN on this structure."]}, "run_times": {"this_property": ["HSE06 single point with band energies (56 atoms, 18 k-points, bands at 6 k-points): 47 s on 32 vCPUs (Intel Xeon).", "r²SCAN single point, 2 runs (56 atoms): 11 s (20 k-points) and 21 s (60 k-points) on 16 vCPUs (Intel Xeon).", "r²SCAN single point with band energies, 2 runs (56 atoms, 20 k-points): 13 s (bands at 5 k-points) and 30 s (bands at 68 k-points) on 16 vCPUs (Intel Xeon).", "r²SCAN+SOC single point with band energies (56 atoms, 20 k-points, with a search for the band edges over many further k-points): 34 s on 16 vCPUs (Intel Xeon).", "Together these used 54 vCPU-minutes.", "Of these, the runs added for a study of the band edges with spin–orbit coupling (methods run: r²SCAN, r²SCAN+SOC) used 29 vCPU-minutes.", "A calculation may also rest on runs that weren't added for it."]}}